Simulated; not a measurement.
{"formula": "Pb2OsO6", "space_group": "P2_1/c", "property": "plasma frequency and Fermi velocity", "method": {"name": "r²SCAN", "program": "The DFT code and BoltzTraP2 26.3.1", "known_error": "In our tests on 28 metals, its plasma frequencies missed the measured ones by 13% in the median and were mostly too high, most of all in the magnets Fe and FeSn, at 1.7 and 2.6 times the measured."}, "caution": "Some of these results are doubtful; see the notes after them.", "structure": {"cell": {"a": 5.744, "b": 5.855, "c": 9.589, "beta": 119.63}, "sites": [["Pb", "4e", 0.3119, 0.0723, 0.7749], ["Os", "2a", 0, 0, 0], ["O", "4e", 0.0303, 0.0946, 0.1937], ["O", "4e", 0.224, 0.7449, 0.6015], ["O", "4e", 0.3078, 0.1737, 0.0459]], "relaxed_in": "r²SCAN", "starting_structure": "a calculated one from the Alexandria database"}, "values": {"plasma_frequency_eV": null, "rms_fermi_velocity_1e5_m_per_s": null, "resistivity_times_mean_free_path_1e-16_ohm_m2": null}, "ground_state": {"method": "r²SCAN", "program": "dft", "energy_above_hull_meV_per_atom": 9, "magnetic_order": "none"}, "notes_on_the_results": {"notes": ["BoltzTraP2 interpolated the bands from 1574 irreducible k-points. The sums over the Fermi surface are at 300 K, without spin–orbit coupling. The plasma frequency is Drude's, unscreened. All electrons are taken to have one mean free path λ, which isn't calculated. Correlations that make electrons heavier are left out. The figures below failed a check, so they are only a guide, and aren't given as values.", "The plasma frequency is 0.24 eV at 23° from [101], 0.18 at 9° from [10−1] and 0.15 along b, with a root mean square of 0.19. The root-mean-square velocity is 2.47 × 10⁵ m/s. On their own k-mesh, these sums have 0.004 states per eV and atom at the Fermi level.", "The resistivity times λ is 2700 × 10⁻¹⁶ Ω m² at 23° from [101], 4600 at 8° from [10−1] and 5700 along b, with a harmonic mean of 4000. A product of over 999 isn't given as a value, since it is only rough, and the k-mesh's noise can make it far too low.", "With under 0.02 states per eV and atom at the Fermi level the sums are unsure, since the k-meshes may miss or misjudge such small pockets of carriers. The valence and conduction bands overlap by next to nothing, if at all, so the number of carriers depends strongly on the temperature.", "A plasma frequency under 0.2 eV may be mostly the k-mesh's noise.", "The remaining notes are on the crystal's structure and ground state.", "The ground state's bands, in r²SCAN, touch or overlap only slightly, and that functional can close a real gap."]}, "run_times": {"this_property": ["r²SCAN single point with band energies, 8 runs (18 atoms, 168 k-points): from 26 s (bands at 84 k-points) to 91 s (bands at 787 k-points) on 16 vCPUs (Intel Xeon), summing to 5.5 min.", "BoltzTraP2, band interpolation and Boltzmann transport, 4 runs (18 atoms, 5 bands): from 2 s (84 irreducible k-points) to 9 s (1,574 irreducible k-points) on 4 vCPUs (AMD EPYC), summing to 15 s.", "Together these used 90 vCPU-minutes."]}}